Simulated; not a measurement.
{"formula": "AgScSe2", "space_group": "R3m", "property": "elastic stiffness", "method": {"name": "r²SCAN, from the stresses under strains of about 1% with the atoms relaxed, at 0 K", "program": "dft", "known_error": "In our tests of r²SCAN on semiconductors and insulators without moments, the bulk modulus was typically 6% from the measured one (167 crystals), and the shear modulus 4%, mostly too high (57)."}, "notes": ["The constants are the independent ones, in Voigt's notation, with x along a and y in the plane of a and b.", "The first three moduli are a polycrystal's, as Hill's means of Reuss's and Voigt's bounds, and they give the sound speeds and the Debye temperature. The hydrostatic bulk modulus is a single crystal's, in the limit of zero pressure. The minimum conductivity is Cahill's estimate of what vibrations alone would carry in the same solid fully disordered, at high temperature, and isn't the crystal's.", "An elastically stable crystal can still have unstable vibrations.", "The remaining notes are on the crystal's structure and ground state.", "r²SCAN puts Cu's and Ag's filled d levels too high, so such a compound's gap is typically 0.6 to 1.1 eV too narrow, and can close."], "caution": "Some of these results are doubtful; see the notes after them.", "structure": {"cell": {"a": 3.925, "c": 21.397}, "sites": [["Ag", "3a", 0, 0, 0], ["Sc", "3a", 0, 0, 0.1481], ["Se", "3a", 0, 0, 0.407], ["Se", "3a", 0, 0, 0.8811]], "relaxed_in": "r²SCAN", "starting_structure": "a guess, made by putting other elements into another crystal's structure, and relaxing or resizing it with learned potentials"}, "values": {"bulk_modulus_GPa": 62.9, "shear_modulus_GPa": 18.4, "young_modulus_GPa": 50.2, "poisson_ratio": 0.37, "elastically_stable": true, "elastic_constants_GPa": {"C11": 92.7, "C12": 37.1, "C13": 46.9, "C33": 129, "C44": 9.6, "C14": -4.3}, "density_g_per_cm3": 5.42, "hydrostatic_bulk_modulus_GPa": 61.7, "bulk_modulus_bounds_GPa": [61.7, 64.1], "shear_modulus_bounds_GPa": [15.1, 21.7], "universal_anisotropy_index": 2.2, "bulk_over_shear_modulus": 3.42, "young_moduli_along_x_y_z_GPa": [67.2, 67.2, 95.4], "linear_compressibilities_along_x_y_z_per_TPa": [6.65, 6.65, 2.91], "longitudinal_sound_speed_km_per_s": 4.01, "transverse_sound_speed_km_per_s": 1.84, "mean_sound_speed_km_per_s": 2.07, "debye_temperature_K": 215, "minimum_lattice_thermal_conductivity_W_per_m_K": 0.52}, "measured": ["Measured on AgScSe2 (orthorhombic, AgErSe2 type, P212121): density 5.33 g/cm³ (X-ray density)."], "ground_state": {"method": "r²SCAN", "program": "dft", "energy_above_hull_meV_per_atom": 8, "magnetic_order": "none"}, "notes_on_the_results": {"notes": ["The crystal is so anisotropic that its polycrystal's shear modulus, and what follows from that, is only a rough guide.", "The remaining notes are on the crystal's structure and ground state.", "Another structure of this formula, one from the Materials Project in space group P-3m1, lies 8 meV per atom below the crystal."]}, "run_times": {"this_property": ["r²SCAN relaxation in a fixed cell for the elastic constants, 5 runs (4 atoms, 242 k-points): from 14 s (3 steps) to 33 s (4 steps) on 4 vCPUs (AMD EPYC), summing to 2.3 min."]}}